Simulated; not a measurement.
{"formula": "SrPt2ZnGa", "space_group": "I-4m2", "property": "Bader charges", "method": {"name": "r²SCAN, with Bader's analysis of the density", "program": "our DFT code", "known_error": "In our tests on over 100 crystals, our DFT code's and VASP's mean charges of an element differed by 0.01 e in the median, and by about 0.3 e at most, in perchlorates, where our DFT code's match a calculation with all the electrons."}, "notes": ["A Bader charge is not an oxidation state: in a salt it's usually smaller, and in an alloy it also counts how the atoms share the space.", "Our own script averages the atoms' charges, and gives any maximum of the density on a bond between two like atoms of a non-metal or metalloid to those atoms.", "Electrons between the atoms, as in an electride, count as an atom's unless the density has a maximum there.", "The values leave out spin–orbit coupling."], "values": {"mean_charges_e": {"Sr": 1.44, "Pt": -1.21, "Zn": 0.44, "Ga": 0.54}, "mean_basin_volumes_Å3": {"Sr": 18.0, "Pt": 26.4, "Zn": 13.8, "Ga": 15.0}}, "structure": {"cell": {"a": 4.259, "c": 10.969}, "sites": [["Sr", "2a", 0, 0, 0], ["Pt", "4e", 0, 0, 0.3773], ["Zn", "2c", 0, 0.5, 0.25], ["Ga", "2d", 0, 0.5, 0.75]], "relaxed_in": "r²SCAN", "starting_structure": "a calculated one from the Alexandria database"}, "ground_state": {"method": "r²SCAN", "program": "our DFT code", "energy_above_hull_meV_per_atom": 28, "magnetic_order": "none"}, "run_times": {"this_property": ["Our DFT code, r²SCAN single point with Bader charges (5 atoms, 864 k-points): 20 s on 4 vCPUs (AMD EPYC)."]}}